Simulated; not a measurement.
{"formula": "CuAl6Si2", "space_group": "P-62m", "property": "orbital make-up of the electronic states", "method": {"name": "r²SCAN, with Löwdin's projections of the states", "program": "our DFT code", "known_error": "In our tests on 61 crystals, our DFT code and VASP agreed within 0.05 eV on a centre and 1 point on a share nine times in ten, but another choice of orbitals often changes a share by 10 to 60% of itself, and typically moves a centre by 0.1 eV, or by 0.3 for an early metal's d and 0.7 for a metal's p."}, "notes": ["Our DFT code projects the states on free atoms' orbitals, made orthogonal by Löwdin's method, and our own script averages over energy, so counts and shares are approximate.", "A shell's centre is the mean energy of the middle 80% of its filled states, over all its element's atoms, and its marks are the means around their 10% and 90% points. Its count includes its share of the bonds, so a formally empty shell has one too.", "Energies are from the Fermi level, and states are counted down to −12 eV, or −17 for Al 3p and Si 3p. A shell may have gaps between its marks, so its centre is a mean and needn't be a level. Weight in a distant band can pull a mark far out, and the centre too.", "Densities of states are of both spins, and are converged to about 5%, except beside narrow peaks and in dips. Those at the Fermi level are averaged over about 0.1 eV, so beside a steep edge they take in its tail."], "caution": "Some of these results are doubtful; see the notes after them.", "values": {"filled_shells": {"Cu 3d": {"electrons_per_atom": 9.7, "centre_eV": -4.84, "lower_mark_eV": -5.7, "upper_mark_eV": -3.8}, "Al 3p": {"electrons_per_atom": 2.0, "centre_eV": -5.04, "lower_mark_eV": -10.2, "upper_mark_eV": -1.1}, "Si 3p": {"electrons_per_atom": 3.0, "centre_eV": -4.21, "lower_mark_eV": -8.1, "upper_mark_eV": -1.3}}, "states_at_the_fermi_level_per_eV_per_atom": 0.34, "mean_states_per_eV_per_atom_in_ranges_from_the_fermi_level": {"−1.5 to 0 eV": 0.27, "−0.3 to 0 eV": 0.34, "0 to 0.3 eV": 0.33, "0 to 1.5 eV": 0.38}, "shares_at_the_fermi_level_percent": {"Al 3p": 43, "Si 3p": 12, "Cu 3d": 3, "the rest": 42}, "states_at_the_fermi_level_per_eV_per_atom_of_its_element": {"Cu 3d": 0.1, "Al 3p": 0.22, "Si 3p": 0.18}}, "structure": {"cell": {"a": 6.544, "c": 3.767}, "sites": [["Cu", "1a", 0, 0, 0], ["Al", "3f", 0.3915, 0, 0], ["Al", "3g", 0.7514, 0, 0.5], ["Si", "2d", "1/3", "2/3", 0.5]], "relaxed_in": "r²SCAN", "starting_structure": "a calculated one from the Alexandria database"}, "ground_state": {"method": "r²SCAN", "program": "our DFT code", "energy_above_hull_meV_per_atom": 124, "magnetic_order": "none"}, "notes_on_the_results": {"notes": ["Within 1.5 eV of the Fermi level the density of states, per eV and atom and averaged over about 0.1 eV, is highest (0.42) at the upper end of that range. Within 1.5 eV of the Fermi level it is lowest (0.18) at −0.90 eV.", "The rest of the states lies in shells that aren't named, such as most elements' outer s, or in no orbital, as between the atoms. At the Fermi level it is so large that the named shells are a poor description. Most metals' empty p shells aren't projected on, so their neighbours' counts and shares take in part of that weight."]}, "run_times": {"this_property": ["Our DFT code, r²SCAN single point with density of states (9 atoms, 360 k-points, 2,448-point k-mesh for the density of states): 57 s on 4 vCPUs (Intel Xeon)."]}}